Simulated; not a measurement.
{"formula": "HgRuF6", "space_group": "P-1", "property": "refractive index and optical absorption", "method": {"name": "r²SCAN by independent particles, moved to HSE06's gap, without excitons, local fields, phonons or spin–orbit coupling", "program": "dft", "known_error": "We have no test on magnets, and in our tests on 54 other crystals with direct gaps over 1.2 eV, it missed the refractive index measured below the gap by 3% on average."}, "notes": ["Spin–orbit coupling, which is left out, may change the gap and this spectrum.", "The onsets share the error of HSE06's gap. In our one test on a magnet of a 4d or 5d metal HSE06's gap was about 2 eV wider than the measured one, and in 44 magnetic insulators of 3d metals it missed by 0.7 eV on average.", "Coordinates of k are in the reciprocal axes of the conventional cell.", "The remaining notes are on the crystal's structure and ground state.", "The magnetic orders were compared without spin–orbit coupling, which is strong on Ru, and can change which is lowest.", "r²SCAN can choose the wrong magnetic order, or give one to a crystal that really has none."], "caution": "Some of these results are doubtful; see the notes after them.", "structure": {"cell": {"a": 4.955, "b": 5.223, "c": 5.744, "alpha": 93.22, "beta": 113.94, "gamma": 117.66}, "sites": [["Hg", "1a", 0, 0, 0], ["Ru", "1g", 0, 0.5, 0.5], ["F", "2i", 0.1622, 0.2926, 0.7193], ["F", "2i", 0.1809, 0.438, 0.2732], ["F", "2i", 0.4351, 0.8791, 0.7369]], "relaxed_in": "r²SCAN", "starting_structure": "a calculated one, made by putting other elements into a structure from the Materials Project or the Crystallography Open Database and relaxing it with the learned potential PET-OMat"}, "values": {"refractive_index_at_long_wavelengths": 1.82, "electronic_permittivity": 3.32, "refractive_index_at_589_nm": 2.23, "refractive_index_at_589_nm_by_polarisation": {"at 38° from a": 1.91, "at 34° from b": 2.04, "at 38° from c": 2.68}, "birefringence_at_long_wavelengths": 0.152, "birefringence_at_589_nm": 0.774, "abbe_number": null, "onset_of_direct_absorption_at_1_per_μm_eV": 2.1, "onset_above_band_gap_eV": 0.06, "onset_of_direct_absorption_at_10_per_μm_eV": 2.45, "direct_absorption_at_589_nm_per_μm": 2.9, "efficiency_of_an_ideal_solar_cell_0.5_μm_thick_by_direct_absorption_percent": 15.8}, "ground_state": {"method": "r²SCAN", "program": "dft", "energy_above_hull_meV_per_atom": 0, "magnetic_order": "ferromagnetic", "kind_of_order_is_decided_in_this_method": false}, "notes_on_the_results": {"notes": ["Every transition is moved up by 1.64 eV, which makes the least direct gap 2.10 eV, as in HSE06. The band gap in HSE06 is 2.04 eV, and without phonons nothing is absorbed between the two.", "The transition across r²SCAN's least direct gap, at a point near k = (0.07, −0.57, 0.39), is weak: its Kane energy 2|p|²/m is 0.04 eV, as a mean over polarisations. No transition at that point up to 3.0 eV higher has a mean Kane energy of 1 eV.", "The polarisations' onsets lie close together: their spread, from where one reaches 1 per μm to where all do, is 0.05 eV.", "Up to 9 eV, the mean ε₂, smoothed by 0.1 eV, has 5 peaks, of which the lowest in energy and the most prominent are 1.5 at 2.5 eV, 1.3 at 3.9 eV, 2.7 at 6.4 eV and 3.0 at 7.7 eV.", "Light of 589 nm lies above the direct gap, so the index there is the real part of a complex one, which we haven't tested and which can change fast with the wavelength. The mean index doesn't rise from 656 nm to 486, where it is 1.97 and 1.77, so it has no Abbe number.", "Sunlight (AM1.5G) offers 13.7 mA/cm² above the band gap of 2.04 eV, of which a film 500 nm thick on a mirror, with no reflection at its front, absorbs 9.9 by direct transitions. With only the radiative loss of a perfect absorber with that gap, a film's efficiency would be 15.8%. That is as uncertain as the absorption near the edge.", "The shift exceeds the gap that it corrects, so the strength of the absorption near the edge is uncertain. Where that absorption is strong, the index is uncertain too, even at long wavelengths. In a magnet one shift for all transitions is crude, and those within an ion's own shell, which colour many such crystals, are missing. If p, d or f levels of Hg form a band edge, spin–orbit coupling mixes them, which can brighten a weak or forbidden transition, though not one that parity forbids.", "The remaining notes are on the crystal's structure and ground state.", "The crystal's relaxation began in space group R-3 with 8 atoms in the primitive cell, and didn't keep that symmetry.", "The magnetic order is undecided, since the lowest states are too close to rank with confidence.", "Without a U, the gap in r²SCAN of a compound with moments on an open d shell can be several times too narrow."]}, "run_times": {"this_property": ["HSE06 single point with band energies (8 atoms, 72 k-points, bands at 5 k-points, spin-polarised): 30 s on 16 vCPUs (AMD EPYC).", "r²SCAN single point with independent-particle optics (8 atoms, 392 k-points, 71 bands, k·p interpolation between the k-points, spin-polarised): 30 s on 16 vCPUs (AMD EPYC).", "r²SCAN single point with independent-particle optics (8 atoms, 392 k-points, 1 k-point for the optics, 15 empty bands, spin-polarised): 33 s on 16 vCPUs (AMD EPYC).", "Together these used 25 vCPU-minutes."]}}